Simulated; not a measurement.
{"formula": "ZnAlSbTe", "space_group": "R3m", "property": "point defect", "of": {"defect": "Te vacancy"}, "method": {"name": "r²SCAN+rVV10 supercell at one k-point, searched from several starting structures in PBEsol, corrected for its size, and set against HSE06's band edges", "program": "VASP 6.6.1, with our DFT code for the band edges and the permittivity, and pydefect 0.10.1 for the correction", "known_error": "Seven anion vacancies' levels were 0.6 eV from measured ones on average; formation energies were 0.5 eV off for Schottky and Frenkel pairs, nearly all in halides, and a like calculation of neutral oxygen vacancies was 0.8 eV off."}, "notes": ["Charges from +2 to −4 were calculated, in a supercell of 48 atoms whose images lie 11.5 Å apart. There, at one mean-value k-point, away from Γ, VASP relaxed 22 defect structures with PBEsol, and then, with r²SCAN+rVV10, the best at each charge that the defect held. A relaxation stops, often at its first step in the second functional, once it is predicted to gain under 4 meV more in the first or 8 meV in the second, and that gain is counted. One that runs out of steps may have up to 50 meV left. The size correction (after Kumagai and Oba) uses a static permittivity of 11.0 to 11.2 by axis.", "Only the nearest neighbours are listed, so longer bonds may be left out.", "The remaining notes are on the crystal's structure and ground state.", "The gap in r²SCAN+rVV10 is typically 20 to 30% too narrow, by our tests.", "With spin–orbit coupling a gap in r²SCAN+rVV10 is usually too narrow, so it needn't be nearer the real one than the gap without."], "caution": "Some of these results are doubtful; see the notes after them.", "values": {"host_band_gap_eV": 2.05, "stable_charges": [2, 0, -2], "further_charges_may_be_stable": true, "transition_levels": [{"charges": "+2/0", "above_valence_band_eV": 0.46, "below_conduction_band_eV": 1.59}, {"charges": "0/-2", "above_valence_band_eV": 1.23, "below_conduction_band_eV": 0.82}], "formation_energy_with_fermi_level_at_valence_band_top_eV": {"+2": 1.51, "+1": 2.15, "0": 2.42, "-1": 3.84, "-2": 4.88}, "formation_energy_with_fermi_level_in_mid_gap_eV": 2.42, "growth_for_these_energies": {"favours_the_defect": "most", "chemical_potentials_from_elements_at_0_K_eV": {"Te": -1.07}, "in_equilibrium_with": ["the phases into which the crystal would decompose, in its place", "elemental Zn", "solid ZnTe from the Materials Project"]}, "opposite_growth": {"chemical_potentials_from_elements_at_0_K_eV": {"Te": -0.62}, "in_equilibrium_with": ["the phases into which the crystal would decompose, in its place", "elemental Sb", "solid AlSb from the Materials Project", "solid ZnTe from the Materials Project", "solid ZnAl₂Te₄ from the Materials Project"], "adds_to_formation_energy_eV": 0.45}, "capture_of_a_carrier": {"charge_before": -2, "captures": "hole", "zero_phonon_line_eV": 1.04, "relaxation_energy_eV": 0.21, "mean_phonon_energy_meV": 19, "huang_rhys_factor": 10.9, "classical_barrier_to_nonradiative_capture_eV": 0.83, "emission_peak_if_radiative_eV": 0.83, "emission_width_at_300_K_eV": 0.25}}, "structure": {"cell": {"a": 4.33, "c": 21.197}, "sites": [["Zn", "3a", 0, 0, 0], ["Al", "3a", 0, 0, 0.4969], ["Sb", "3a", 0, 0, 0.1229], ["Te", "3a", 0, 0, 0.6225]], "relaxed_in": "r²SCAN+rVV10", "starting_structure": "a calculated one from the Alexandria database"}, "ground_state": {"method": "r²SCAN+rVV10", "program": "our DFT code", "energy_above_hull_meV_per_atom": 9, "magnetic_order": "none"}, "notes_on_the_results": {"notes": ["Aligned by the mean electrostatic potential, HSE06's valence-band top lies 0.22 eV below r²SCAN+rVV10's, and its conduction-band bottom 0.21 eV above r²SCAN+rVV10's, whose gap is 1.62 eV with the supercell's settings. These values leave out spin–orbit coupling, which narrows the ground state's gap by 0.22 eV. Unless it is said below, a deep level stays put while those edges move, so its depth changes by that edge's shift.", "The level (+2/0) takes more than one electron at once (negative U), and there the charge +1 lies 0.18 eV higher. The level (0/−2) takes more than one electron at once (negative U), and there the charge −1 lies 0.19 eV higher.", "At a charge of +2, its nearest Al (at first 2.66 Å away) moves about 0.5 Å outwards, and its 3 nearest Zn (at first 2.67 Å away) move about 0.55 Å outwards. At a charge of 0, one Zn atom nearby moves 1.0 Å towards the site, and then has 1 Al at 2.73 Å, 2 Te at 2.86 Å and 1 Sb at 2.95 Å. At a charge of −2, one Zn atom nearby moves 1.6 Å towards the site, and then has 2 Zn at 2.45 to 2.92 Å and 1 Sb at 2.90 Å, while one other Zn atom moves 0.9 Å towards the site. At a charge of −4, one Zn atom nearby moves 1.7 Å towards the site, and then has 2 Zn at 2.52 to 2.67 Å, 1 Al at 2.66 Å and 1 Te at 2.87 Å, while one other Zn atom moves 1.7 Å towards the site.", "These energies put the crystal 9 meV per atom above its competing phases of other formulas, which is within the functional's error, so it is taken as level with them, which narrows the chemical potentials' range or fixes them.", "At a charge of −2 the defect can capture a hole from the valence-band top, which frees 1.04 eV. The atoms then move, by 3.7 amu^½ Å in mass-weighted distance, and give 0.21 eV to phonons, so the emission peaks at 0.83 eV. Of that relaxation, 0.03 eV is the correction for the cell's size, mostly for the ions' polarisation beyond it. The motion and its forces are only those within the cell. By the forces that set off that motion, the phonons' mean energy is 19 meV, and so the Huang–Rhys factor is 11. That makes the band 0.15 eV wide at half its height in the cold, and 0.25 eV at 300 K. The two states' parabolas cross 0.83 eV up, which is the classical barrier to capture without light. Any error in HSE06's gap passes into these energies. This capture is at the level (−1/−2), 1.04 eV above the valence-band top and 1.01 eV below the conduction-band bottom. That isn't among the levels above, since the state at a charge of −1 misses being stable by 0.19 eV where it comes nearest. In that state, with one unpaired electron and 55% of the atoms' spin on three Zn and one Sb, one Zn atom nearby moves 1.5 Å towards the site, and then has 2 Zn at 2.67 to 2.90 Å, 1 Sb at 2.85 Å, 1 Al at 3.06 Å and 1 Te at 3.18 Å. Stiff modes rule the phonons' mean energy, so the Huang–Rhys factor is a lower bound. In our tests in GaN, this method's emission peaks were 0.15 to 0.9 eV too low.", "At a charge of −4 the defect has more electrons than its kind usually holds. The extra electrons may be trapped on the host's atoms beside it, and no run shows whether they would be lower if trapped far away.", "A charge more negative than −2 would be unusual for this defect, and isn't counted. With the Fermi level at the conduction-band bottom, Sb on Te's site and a distant vacancy of Sb together cost 1.2 eV less, so there this vacancy may turn into such a pair. Whether a charge more negative than −2 is stable isn't known, since that turns on an energy that this method can't give.", "These numbers aren't settled, and are only for information. With the Fermi level at the valence-band top, the formation energy came out at 7.00 eV at a charge of −3 and 8.95 eV at −4. Counted from the valence-band top, the runs put the level (−2/−4) at 2.03 eV."]}, "run_times": {"this_property": ["Our DFT code, r²SCAN single point, 2 runs (4 atoms): 4 s (108 k-points) and 7 s (392 k-points) on 4 vCPUs (Intel Xeon 6975P-C).", "Our DFT code, r²SCAN single point with band energies, 3 runs (4 atoms): from 6 s (196 k-points, bands at 4 k-points) to 7 s (108 k-points, bands at 9 k-points) on 4 vCPUs, summing to 20 s.", "Our DFT code, HSE06 single point (4 atoms, 108 k-points): 27 s on 16 vCPUs (AMD EPYC).", "Our DFT code, r²SCAN DFPT Γ-point phonons, permittivity and Born charges with their ground state (4 atoms, 196 k-points, further k-points of its own for the field's response): 30 s on 16 vCPUs (AMD EPYC).", "pydefect, finite-size charge corrections, 27 runs: 1 to 3 s each on 4 vCPUs, summing to 58 s.", "Its runs, timed or not, include those on the perfect crystal, and any on an element, but not those behind its hull of competing phases."]}}